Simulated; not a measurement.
{"formula": "Ge", "space_group": "Fd-3m", "property": "the elastic constants, and the bulk, shear and Young's moduli", "method": {"name": "small strains, starting from the crystal as relaxed in AM05", "program": "VASP 6.6.1", "run_in": "AM05", "as_run": ["VASP strained the relaxed crystal, in AM05."], "in_general": "The cell is strained slightly along each independent direction, its atoms are relaxed, and the elastic constants are read from the stresses, in the ground state's own method and magnetic order. The moduli are Hill's means for a dense polycrystal at 0 K. They say how a perfect crystal gives at first, and nothing of when it yields or breaks. Our DFT code, VASP or ABINIT gives the forces and stresses, and our own scripts fit the constants to them. Outside our DFT code they also relax the atoms, and they correct VASP's stress for its cutoff."}, "notes": ["VASP strained the relaxed crystal, in AM05."], "values": {"bulk_modulus_in_GPa": 66, "shear_modulus_in_GPa": 50, "Young's_modulus_in_GPa": 119}, "structure": {"origin_choice": 2, "cell": {"a": 5.68}, "sites": [["Ge", "8a", 0.125, 0.125, 0.125]], "relaxed_in": "AM05", "starting_structure": "a measured one from the Crystallography Open Database"}, "notes_on_the_results": {"notes": ["Elastic constants in GPa (atoms relaxed under strains of about 2%): C₁₁ = 115, C₁₂ = 41.6, C₄₄ = 60.9.", "A polycrystal, by Hill's mean: bulk modulus 65.9 GPa, shear modulus 49.6 GPa, Young's modulus 119 GPa, Poisson's ratio 0.20."]}, "run_times": {"this_calculation": ["The learned potential PET-OMat, finite-difference Hessian to precondition DFT's relaxation, 2 runs (2 atoms): 7 s each on 4 vCPUs (AMD EPYC).", "VASP, AM05 relaxation in a fixed cell for the elastic constants, 2 runs (2 atoms, 20×20×20 k-mesh, 3 steps): 2.8 min each on 16 vCPUs (AMD EPYC).", "Together these used 90 vCPU-minutes."]}}